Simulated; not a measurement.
{"formula": "Pt2Zn3Ge2", "space_group": "P6_3/mmc", "property": "orbital make-up of the electronic states", "method": {"name": "r²SCAN, with Löwdin's projections of the states", "program": "our DFT code", "known_error": "In our tests on 61 crystals, our DFT code and VASP agreed within 0.05 eV on a centre and 1 point on a share nine times in ten, but another choice of orbitals often changes a share by 10 to 60% of itself, and typically moves a centre by 0.1 eV, or by 0.3 for an early metal's d and 0.7 for a metal's p."}, "notes": ["Our DFT code projects the states on free atoms' orbitals, made orthogonal by Löwdin's method, and our own script averages over energy, so counts and shares are approximate.", "A shell's centre is the mean energy of the middle 80% of its filled states, over all its element's atoms, and its marks are the means around their 10% and 90% points. Its count includes its share of the bonds, so a formally empty shell has one too.", "In our tests against measurement (in arXiv:1505.05245 and arXiv:2007.11150), r²SCAN put the d states of Zn and Cd 1.6 to 3.2 eV too high.", "Energies are from the Fermi level, and states are counted down to −12 eV, or −17 for Zn 3d, Ge 4s and Ge 4p. A shell may have gaps between its marks, so its centre is a mean and needn't be a level. Weight in a distant band can pull a mark far out, and the centre too.", "Densities of states are of both spins, and are converged to about 5%, except beside narrow peaks and in dips. Those at the Fermi level are averaged over about 0.1 eV, so beside a steep edge they take in its tail.", "These states are calculated without spin–orbit coupling, which would split Pt 5d."], "caution": "Some of these results are doubtful; see the notes after them.", "structure": {"cell": {"a": 4.213, "c": 15.049}, "sites": [["Pt", "2a", 0, 0, 0], ["Pt", "2c", "1/3", "2/3", 0.25], ["Zn", "2d", "1/3", "2/3", 0.75], ["Zn", "4e", 0, 0, 0.1667], ["Ge", "4f", "1/3", "2/3", 0.0694]], "relaxed_in": "r²SCAN", "starting_structure": "a calculated one, made by putting other elements into a structure from the Materials Project or the Crystallography Open Database and relaxing it with the learned potential PET-OMat"}, "values": {"filled_shells": {"Pt 5d": {"electrons_per_atom": 9.1, "centre_eV": -3.98, "lower_mark_eV": -6.5, "upper_mark_eV": -2.3}, "Zn 3d": {"electrons_per_atom": 10.0, "centre_eV": -7.69, "lower_mark_eV": -8.3, "upper_mark_eV": -6.9}, "Ge 4s": {"electrons_per_atom": 1.6, "centre_eV": -8.55, "lower_mark_eV": -10.9, "upper_mark_eV": -2.4}, "Ge 4p": {"electrons_per_atom": 2.9, "centre_eV": -3.63, "lower_mark_eV": -7.5, "upper_mark_eV": -0.7}}, "states_at_the_fermi_level_per_eV_per_atom": 0.25, "mean_states_per_eV_per_atom_in_ranges_from_the_fermi_level": {"−1.5 to 0 eV": 0.36, "−0.3 to 0 eV": 0.27, "0 to 0.3 eV": 0.25, "0 to 1.5 eV": 0.27}, "shares_at_the_fermi_level_percent": {"Ge 4p": 37, "Pt 5d": 17, "Ge 4s": 5, "Zn 3d": 1, "the rest": 40}, "states_at_the_fermi_level_per_eV_per_atom_of_its_element": {"Pt 5d": 0.15, "Zn 3d": 0.008, "Ge 4s": 0.045, "Ge 4p": 0.32}}, "ground_state": {"method": "r²SCAN", "program": "our DFT code", "energy_above_hull_meV_per_atom": 53, "magnetic_order": "none"}, "notes_on_the_results": {"notes": ["Within 1.5 eV of the Fermi level the density of states, per eV and atom and averaged over about 0.1 eV, is highest (0.46) at −1.40 eV. Within 1.5 eV of the Fermi level it is lowest (0.19) at +0.70 eV.", "The rest of the states lies in shells that aren't named, such as most elements' outer s, or in no orbital, as between the atoms. At the Fermi level it is so large that the named shells are a poor description. Most metals' empty p shells aren't projected on, so their neighbours' counts and shares take in part of that weight."]}, "run_times": {"this_property": ["Our DFT code, r²SCAN single point with density of states (14 atoms, 300 k-points, 1,620-point k-mesh for the density of states): 19 s on 16 vCPUs (AMD EPYC)."]}}